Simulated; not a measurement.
{"formula": "La3Sb2Se", "space_group": "Immm", "property": "orbital make-up of the electronic states", "method": {"name": "r²SCAN+rVV10, with Löwdin's projections of the states", "program": "our DFT code", "known_error": "In our tests on 61 crystals, our DFT code and VASP agreed within 0.05 eV on a centre and 1 point on a share nine times in ten, but another choice of orbitals often changes a share by 10 to 60% of itself, and typically moves a centre by 0.1 eV, or by 0.3 for an early metal's d and 0.7 for a metal's p."}, "notes": ["Our DFT code projects the states on free atoms' orbitals, made orthogonal by Löwdin's method, and our own script averages over energy, so counts and shares are approximate.", "A shell's centre is the mean energy of the middle 80% of its filled states, over all its element's atoms, and its marks are the means around their 10% and 90% points. Its count includes its share of the bonds, so a formally empty shell has one too.", "Energies are from the Fermi level, and states are counted down to −12 eV, or −17 for La 5d, Sb 5s, Sb 5p and Se 4p. A shell may have gaps between its marks, so its centre is a mean and needn't be a level. Weight in a distant band can pull a mark far out, and the centre too.", "Densities of states are of both spins, and are converged to about 5%, except beside narrow peaks and in dips. Those at the Fermi level are averaged over about 0.1 eV, so beside a steep edge they take in its tail.", "The rest of the states lies in shells that aren't named, such as most elements' outer s, or in no orbital, as between the atoms. Most metals' empty p shells aren't projected on, so their neighbours' counts and shares take in part of that weight.", "The d shell of La is wide enough to take in part of the neighbours' states, so its weight in the filled states and at the Fermi level can be too high.", "The f shell of La is empty in the free atom, so its count is mixed in from other states, and its weight in the filled states and at the Fermi level depends much on the projection.", "These states are calculated without spin–orbit coupling, which would split Sb 5p and Se 4p."], "structure": {"cell": {"a": 4.521, "b": 6.395, "c": 13.524}, "sites": [["La", "2a", 0, 0, 0], ["La", "4i", 0, 0, 0.3382], ["Sb", "4j", 0.5, 0, 0.1684], ["Se", "2d", 0.5, 0, 0.5]], "relaxed_in": "r²SCAN+rVV10", "starting_structure": "a calculated one from the Alexandria database"}, "values": {"filled_shells": {"La 5d": {"electrons_per_atom": 2.0, "centre_eV": null, "lower_mark_eV": null, "upper_mark_eV": -0.8}, "La 4f": {"electrons_per_atom": 0.2, "centre_eV": -2.03, "lower_mark_eV": -4.6, "upper_mark_eV": -0.3}, "Sb 5s": {"electrons_per_atom": 1.5, "centre_eV": -9.18, "lower_mark_eV": -9.5, "upper_mark_eV": -8.8}, "Sb 5p": {"electrons_per_atom": 3.7, "centre_eV": -2.38, "lower_mark_eV": -3.3, "upper_mark_eV": -1.6}, "Se 4p": {"electrons_per_atom": 4.6, "centre_eV": -4.11, "lower_mark_eV": -4.6, "upper_mark_eV": -3.2}}, "states_at_the_fermi_level_per_eV_per_atom": 0.34, "mean_states_per_eV_per_atom_in_ranges_from_the_fermi_level": {"−1.5 to 0 eV": 0.18, "−0.3 to 0 eV": 0.28, "0 to 0.3 eV": 0.41, "0 to 1.5 eV": 1.0}, "shares_at_the_fermi_level_percent": {"La 5d": 73, "La 4f": 12, "Sb 5p": 8, "Se 4p": 2, "the rest": 4}, "states_at_the_fermi_level_per_eV_per_atom_of_its_element": {"La 5d": 0.5, "La 4f": 0.086, "Sb 5s": 0.002, "Sb 5p": 0.085, "Se 4p": 0.041}}, "ground_state": {"method": "r²SCAN+rVV10", "program": "our DFT code", "energy_above_hull_meV_per_atom": 0, "magnetic_order": "none"}, "notes_on_the_results": {"notes": ["Part of La 5d lies far down, among the s bands, which pull its lower mark down to −7.6 eV, and can pull its centre too, which comes out at −2.89 eV, so neither is given as a value.", "Within 1.5 eV of the Fermi level the density of states, per eV and atom and averaged over about 0.1 eV, is highest (4.40) at the upper end of that range. Within 1.5 eV of the Fermi level it is lowest (0.028) at −1.00 eV."]}, "run_times": {"this_property": ["Our DFT code, r²SCAN+rVV10 single point with density of states (6 atoms, 8×8×8 k-mesh, 15×15×15 k-mesh for the density of states): 56 s on 16 vCPUs (Intel Xeon)."]}}